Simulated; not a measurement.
{"formula": "Sr2In2O5", "space_group": "Ima2", "property": "point defect", "of": {"defect": "N on O's site", "site": ["O", "4b", 0.25, 0.6178, 0.3858]}, "method": {"name": "r²SCAN supercell at one k-point, searched from several starting structures in PBEsol, corrected for its size, and set against HSE06's band edges", "program": "VASP 6.6.1, with our DFT code for the band edges and the permittivity, and pydefect 0.10.1 for the correction", "known_error": "Twenty-four acceptors' levels were 0.26 eV from measured ones on average, and mostly too deep; formation energies were 0.5 eV off for Schottky and Frenkel pairs, nearly all in halides, and a like calculation of neutral oxygen vacancies was 0.8 eV off."}, "notes": ["N₂ and O₂ are taken as no richer than at 1000 K and 1 bar, and all else is at 0 K.", "Only the nearest neighbours are listed, so longer bonds may be left out.", "The remaining notes are on the crystal's structure and ground state.", "The gap of an oxide of Zn, Cd, In or tetravalent Sn in r²SCAN is often half the real one."], "caution": "Some of these results are doubtful; see the notes after them.", "structure": {"cell": {"a": 15.862, "b": 6.066, "c": 5.837}, "sites": [["Sr", "8c", 0.107, 0.025, 0], ["In", "4a", 0, 0, 0.4866], ["In", "4b", 0.25, 0.5634, 0.028], ["O", "4b", 0.25, 0.6178, 0.3858], ["O", "8c", 0.0161, 0.7442, 0.2403], ["O", "8c", 0.1385, 0.0782, 0.4436]], "relaxed_in": "r²SCAN", "starting_structure": "a measured one from the Crystallography Open Database"}, "values": {"host_band_gap_eV": 2.3, "stable_charges": [0, -1], "transition_levels": [{"charges": "0/-1", "above_valence_band_eV": 0.91, "below_conduction_band_eV": 1.4}], "formation_energy_with_fermi_level_at_valence_band_top_eV": {"+2": 3.46, "0": 2.68, "-1": 3.59}, "formation_energy_with_fermi_level_in_mid_gap_eV": 2.43, "growth_for_these_energies": {"favours_the_defect": "most", "chemical_potentials_from_elements_at_0_K_eV": {"N": -1.03, "O": -3.25}, "in_equilibrium_with": ["the phases into which the crystal would decompose, in its place", "elemental In", "N₂ gas at 1000 K and 1 bar", "solid SrO from the Materials Project"]}, "unpaired_electrons": {"0": 1, "-1": 0}, "capture_of_a_carrier": {"charge_before": 0, "captures": "electron", "zero_phonon_line_eV": 1.4, "relaxation_energy_eV": 0.85, "mean_phonon_energy_meV": 45, "huang_rhys_factor": 18.9, "classical_barrier_to_nonradiative_capture_eV": 0.09, "emission_peak_if_radiative_eV": null, "emission_width_at_300_K_eV": null}}, "ground_state": {"method": "r²SCAN", "program": "our DFT code", "energy_above_hull_meV_per_atom": 46, "magnetic_order": "none"}, "notes_on_the_results": {"notes": ["Charges from +3 to −1 were calculated, in a supercell of 90 atoms whose images lie 12.2 Å apart. There, at one mean-value k-point, away from Γ, VASP relaxed 16 defect structures with PBEsol, and then, with r²SCAN, the best at each charge that the defect held. A relaxation stops, often at its first step in the second functional, once it is predicted to gain under 4 meV more in the first or 8 meV in the second, and that gain is counted. One that runs out of steps may have up to 50 meV left. The size correction (after Kumagai and Oba) uses a static permittivity of 11.4 to 15.8 by axis. Of three sites it is on the one that is lowest at a charge of −1, by 0.44 and 0.90 eV in PBEsol. Its other charges were started only there, and on another site its levels may differ.", "Aligned by the mean electrostatic potential, HSE06's valence-band top lies 0.61 eV below r²SCAN's, and its conduction-band bottom 0.22 eV above r²SCAN's, whose gap is 1.47 eV with the supercell's settings. Unless it is said below, a deep level stays put while those edges move, so its depth changes by that edge's shift.", "No positive state was found to be stable in the gap (though the crossing (+2/0) lies only 0.39 eV inside the valence band).", "At a charge of −1, it has 2 In at 2.08 Å and 2 Sr at 2.47 Å, where O had 2 In at 2.11 Å and 2 Sr at 2.52 Å. At a charge of 0, with one unpaired electron and 80% of the atoms' spin on one N, it has 2 In at 2.16 Å and 2 Sr at 2.57 Å, where O had 2 In at 2.11 Å and 2 Sr at 2.52 Å.", "These energies put the crystal 46 meV per atom above its competing phases of other formulas, so it is taken as level with them, which narrows the chemical potentials' range or fixes them.", "At a charge of 0 the defect can capture an electron from the conduction-band bottom, which frees 1.40 eV. The atoms then move, by 2.8 amu^½ Å in mass-weighted distance, and give 0.85 eV to phonons, so the emission peaks at 0.55 eV. Of that relaxation, 0.33 eV is the correction for the cell's size, mostly for the ions' polarisation beyond it. The motion and its forces are only those within the cell. By the forces that set off that motion, the phonons' mean energy is 45 meV, and so the Huang–Rhys factor is 19. That makes the band 0.46 eV wide at half its height in the cold, and 0.55 eV at 300 K. The two states' parabolas cross 0.09 eV up, which is the classical barrier to capture without light. Any error in HSE06's gap passes into these energies. Stiff modes rule the phonons' mean energy, so the Huang–Rhys factor is a lower bound. By these energies so much of what the capture frees goes to phonons that it would hardly give light, so its peak and width are only for information. In our tests in GaN, this method's emission peaks were 0.15 to 0.9 eV too low.", "With the Fermi level at the valence-band top, the formation energy is 4.31 eV at a charge of +3 and 4.27 eV at +1. By these runs those charges are never stable, and in a larger cell the defect may not keep them."]}, "run_times": {"this_property": ["Our DFT code, r²SCAN single point (18 atoms, 32 k-points): 14 s on 4 vCPUs (Intel Xeon 6975P-C).", "Our DFT code, HSE06 single point (18 atoms, 64 k-points): 2.0 min on 16 vCPUs (AMD EPYC).", "Our DFT code, r²SCAN single point with band energies (18 atoms, 64 k-points, bands at 4 k-points): 25 s on 4 vCPUs (Intel Xeon).", "Our DFT code, r²SCAN DFPT Γ-point phonons, permittivity and Born charges with their ground state (18 atoms, 120 k-points, further k-points of its own for the field's response): 1.8 min on 16 vCPUs (AMD EPYC).", "pydefect, finite-size charge corrections, 19 runs: 2 to 4 s each on 4 vCPUs, summing to 46 s.", "Its runs, timed or not, include those on the perfect crystal, and any on an element, but not those behind its hull of competing phases."]}}